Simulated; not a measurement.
{"formula": "Li2Ba2USe5", "space_group": "C2/m", "property": "altermagnetism and spin splitting", "method": {"name": "r²SCAN+rVV10", "program": "dft", "known_error": "Its classing of a given order agreed with a second analysis for all 137 antiferromagnets in our tests, so it is as sure as the calculated order and structure."}, "notes": ["The values leave out spin–orbit coupling.", "The remaining notes are on the crystal's structure and ground state.", "A partly filled 5f shell has several states in r²SCAN, and a calculation can end in one that is up to 0.1 eV per atom above the lowest, with another gap and another ranking of the magnetic orders.", "The moments on uranium are the spins alone, without the orbital moment, which opposes the spin and is usually as large or larger. The real moments on uranium, and their order, may be quite different, or they may vanish.", "r²SCAN puts the filled 5f levels of uranium too high and the empty ones too low, so the real gap may be much wider than r²SCAN's.", "With spin–orbit coupling a gap in r²SCAN+rVV10 is usually too narrow, so it needn't be nearer the real one than the gap without.", "r²SCAN+rVV10 can choose the wrong magnetic order, or give one to a crystal that really has none."], "values": {"is_altermagnet": false, "largest_spin_moment_within_a_sphere_μB": 2.01}, "structure": {"cell": {"a": 14.147, "b": 4.334, "c": 10.089, "beta": 118.52}, "sites": [["Li", "4i", 0.4269, 0, 0.6757], ["Ba", "4i", 0.1703, 0, 0.7186], ["U", "2a", 0, 0, 0], ["Se", "2d", 0, 0.5, 0.5], ["Se", "4i", 0.1585, 0, 0.3006], ["Se", "4i", 0.3917, 0, 0.0645]], "relaxed_in": "r²SCAN+rVV10", "starting_structure": "a guess, made by putting other elements into another crystal's structure, and relaxing or resizing it with learned potentials"}, "ground_state": {"method": "r²SCAN+rVV10", "program": "dft", "energy_above_hull_meV_per_atom": 0, "magnetic_order": "antiferromagnetic"}, "notes_on_the_results": {"notes": ["In the calculated order, spins are parallel out to 8.67 Å, and opposed in all of the U–U pairs at 9.40 Å and in none at 9.61 Å. The real crystal's pattern can be another.", "It isn't an altermagnet, since a translation takes one spin's atoms to the other's, which makes the two spins' bands the same at every k-point. None of the orders that were searched is one."]}}